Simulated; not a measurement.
{"title": "A matched pair for the selective deposition of SiGe or Ge: GeCl₄, with no inhibitor, on Cl-terminated SiGe and on SiO₂", "precursor": "GeCl₄ [germanium tetrachloride]", "series": ["Selective deposition: GeCl₄ [germanium tetrachloride], with no inhibitor, on two surfaces. The first is each member in turn, and the second is amorphous SiO₂ with 4.1 OH per nm²", "Selective deposition: each precursor, with no inhibitor, on two surfaces. The first is Si₀.₅Ge₀.₅(100)-(2×1), with one Cl on each dimer atom, and the second is amorphous SiO₂ with 4.1 OH per nm²"], "method": "Plane-wave PAW DFT, on periodic slabs. Learned potentials quenched any glass and proposed the poses and paths, and r²SCAN+rVV10 refined the lowest, so it gives the structures, bond lengths and charges. The other functionals' energies are single points on those structures, with hybrids only where the slab has a gap. A lower pose or path may exist, and only a few sorts of first reaction were searched.", "known_errors": "Such calculations failed our test of whether they predict a measured selectivity. A kinetic rule, which we fixed beforehand, turned their energies into a call of growth on one surface, on the other, or with no selectivity. It was right for 22 of 50 published cases (44%), where always saying “no selectivity” is right for 25. Of the 25 selective cases it got 6 and had 3 backwards, and it called 9 of the other 25 selective. Where all the functionals agreed it was right for 19 of 38. On 24 further cases it got 11, as does that same guess. This tests the slabs, the energies and that rule together, and says nothing of any one energy's accuracy. The simpler comparisons of rates that are given here weren't tested themselves, and neither they nor the methods' agreement should be read as a forecast of whether or where a film grows. Each surface is one small, ideal patch, which is taken to stay as it is. A rate is that of the most reactive site that was found, however scarce, so a face with few such sites can seem as reactive as one with many. Steps, grain boundaries, dirt, later reactions, the precursor's decomposition in the gas and the growth of nuclei are left out, so a ratio of first steps' rates isn't a film's selectivity. This method's transition states missed our check against measurements: r²SCAN+rVV10 put 18 of 19, mostly of small molecules on silicon and metals, lower against the gas than experiments do, and was off by 0.38 eV on average (76% of their mean size, or 3.7 decades in a rate at 250 °C), and rev-vdW-DF2 by 0.30 eV (59%). A second check judged r²SCAN+rVV10's mean errors by pass marks that we fixed beforehand. Its measurements are mostly of small molecules, and its desorptions mostly of weakly bound ones, near 200 K. The 55 free-energy barriers to desorption from metals were 22% off, mostly too high, which passes, but is no better than guessing one value for all (rev-vdW-DF2 was 30% off, mostly too low, and misses). Without Au and Ag r²SCAN+rVV10's error is 32%, which would miss. The 31 on bare oxides and graphite were 18% off, which passes (rev-vdW-DF2 was 29% off, and misses). The 20 prefactors of desorption were 1.5 decades off, mostly too high, which only just passes, but is no better than guessing one value for all. The 16 free-energy barriers to a first reaction on metals were 26% off, mostly too low, which misses (rev-vdW-DF2 was 26% off, mostly too low, and misses). The 14 free-energy barriers to a layer's decomposition on metals were 51% off, mostly too high, which misses, and is no better than guessing one value for all (rev-vdW-DF2 was 50% off, and misses). The worst was four times too high, in a perfect layer that left its fragments no free site, and 3 more layers gave no value. The 10 chances that a precursor reacts at a collision were 4.2 decades off, too high in 8, which misses, and is no better than guessing one value for all (rev-vdW-DF2 was 4.0 decades off, too high in 8, and misses). About half of those references are our estimates from the dose that saturates a face, whereas the calculation is for its best site. The 12 chances that H₂ or CH₄ reacts at a collision with a metal were 1.6 decades off, too high in 12, which passes (rev-vdW-DF2 was 1.0 decades off, too high in 10, and passes). The 43 full layers' densities were 27% off, which misses. On metals the outcome was right for 42 of 43 molecules that react on heating, and 18 of 27 that leave whole, which misses. Another 5 of its slowest cases hadn't ended. No rate was checked for a precursor of Mo, Ru or Hf, on a native oxide, or for any precursor on a layer. The SiO₂ slab isn't in its lowest form. The values here count from the slab as it was prepared, unless they say otherwise.", "definitions": "Energies are electronic ones, in eV, with no zero-point term. A binding energy, a top and a reaction energy count from the surface and the molecule apart, and are negative where they lie lower. A reaction's top is its highest saddle, or what stands in for one, and its products may lie higher still. Its barrier is that top above the whole molecule's bound state, as it's given. No barrier was searched between that state and the gas or a path's start, so the desorption barrier is taken as the binding's size. A reaction's values are those of the site where its path was followed, and its product may lie lower at another. A table of the fastest reaction's rates takes each method's own fastest at each temperature. A star marks what is bound to the surface, and ·H a molecule or ligand that has taken up a hydrogen.", "rates": {"about": "Rates are by transition-state theory, from each named method's energies on r²SCAN+rVV10's structures, with a value for each temperature. The spread is the range of the methods' logarithms. rev-vdW-DF2 and optB88-vdW are close kin, so their agreement shows little. Gases are ideal, with their translation, rigid rotation, symmetry number and spin. Calculated vibrations are r²SCAN+rVV10's harmonic ones, of the whole molecule and of the surface's light atoms that it engages. A small imaginary one counts as real, and any under 50 cm⁻¹ is raised to that. Every site is taken to cover 0.2 nm², to match the calculated one, to ignore its neighbours and to trap each molecule that strikes it while it's empty. Desorption follows from that by detailed balance. “At once” marks a constant over kT/h, about 10¹³ s⁻¹, where this theory fails and no spread is given. A reaction's rate is how fast an unreacted site is converted for good, if that were its only reaction. A product can fall back until its by-product leaves, or until a further step uses it up, which is assumed to take a second. Only the time that a site spends unreacted is counted, so a rate can exceed that step's. The rate includes the wait for a molecule, so it can't exceed the collisions, and methods that all reach that limit may still differ on the barrier. Tunnelling, other conformers and a weakly bound molecule's free gliding are left out, so the spread isn't the whole error. These are single steps on an ideal face, and not rates of growth.", "celsius": [400, 500, 600], "pressures_Pa": {"precursor": 10}}, "surfaces": {"Cl-terminated SiGe": {"is": "Si₀.₅Ge₀.₅(100)-(2×1), with one Cl on each dimer atom", "note": "The alloy is one random arrangement, with each layer half Ge and every dimer Si–Ge, whereas Ge gathers at a real face.", "slab's_band_edges_from_the_vacuum_eV": {"r²SCAN+rVV10": {"highest_filled": -6.31, "lowest_empty": -4.83}, "HSE06-D3(BJ)": {"highest_filled": -6.61, "lowest_empty": -4.71}}}, "SiO₂": {"is": "amorphous SiO₂ with 4.1 OH per nm²", "note": "This is one patch of 1.5 nm² of one glass, whose sites differ from each other and from other patches'. It has strained small rings, and hollows about 5 Å deep.", "its_form_here": "These are the values of another form of the surface, 0.02 eV below the prepared one in r²SCAN+rVV10, to which it relaxed once a molecule was taken off.", "slab's_band_edges_from_the_vacuum_eV": {"r²SCAN+rVV10": {"highest_filled": -7.93, "lowest_empty": -1.73}, "HSE06-D3(BJ)": {"highest_filled": -8.87, "lowest_empty": -1.55}}}}, "precursor_on_the_clean_surfaces": {"Cl-terminated SiGe": {"cell": "1.22 nm², 80 atoms before the gas, 2×2 k-points and 510 eV", "whole_molecule": {"held_by": "no bond or hydrogen bond, going by distances", "shortest_distances_Å": {"its Cl to the face's Cl": 3.54}, "binding_energy_eV": {"r²SCAN+rVV10": -0.3, "rev-vdW-DF2": -0.27, "optB88-vdW": -0.41, "HSE06-D3(BJ)": -0.38, "ωB97M-V": -0.34, "spread": "0.14 eV (47%)"}, "vibrations": "calculated", "desorption": {"log10_rate_constant_per_second": {"r²SCAN+rVV10": ["at once", "at once", "at once"], "rev-vdW-DF2": ["at once", "at once", "at once"], "optB88-vdW": ["at once", "at once", "at once"], "HSE06-D3(BJ)": ["at once", "at once", "at once"], "ωB97M-V": ["at once", "at once", "at once"]}}}, "fastest_reaction_by_r²SCAN+rVV10_at_500_C": {"equation": "GeCl₄ → GeCl₃* + Cl*, opening one of the face's Si–Ge bonds", "doubts": ["Some of these results are doubtful; see the notes after them."], "sort": "scission of its Ge–Cl bond", "lengths_at_its_top_Å": {"Ge–Cl, parting": 2.3, "Ge–Si, parting": 3.32, "Ge–Ge, forming": 3.16, "Cl–Si, forming": 2.4}, "reaction_energy_eV": {"r²SCAN+rVV10": 0.75, "rev-vdW-DF2": 0.68, "optB88-vdW": 0.48, "HSE06-D3(BJ)": 0.63, "spread": "0.27 eV (36%)"}, "vibrations": "calculated", "log10_prefactor_per_second_at_500_C": 12.4, "notes_on_the_results": {"doubts": ["By r²SCAN+rVV10 at 500 °C its product mostly falls back, so its rate rests on the assumed further step, and would be higher if that is quicker.", "A path with a saddle 0.86 eV lower was passed over, for its poorer product or its other stages."]}}}, "SiO₂": {"cell": "1.45 nm², 101 atoms before the gas, 1×1 k-points and 540 eV", "whole_molecule": {"held_by": "1 hydrogen bond between its Cl and the face's H", "shortest_distances_Å": {"its Cl to the face's H": 2.28}, "bader_charge_of_the_bound_molecule_e": 0.04, "binding_energy_eV": {"r²SCAN+rVV10": -0.61, "rev-vdW-DF2": -0.56, "optB88-vdW": -0.81, "HSE06-D3(BJ)": -0.77, "ωB97M-V": -0.64, "spread": "0.25 eV (41%)"}, "vibrations": "calculated", "desorption": {"log10_rate_constant_per_second": {"r²SCAN+rVV10": [12.6, 12.9], "rev-vdW-DF2": [12.6, 13.0, 13.2], "optB88-vdW": [10.7, 11.3, 11.8], "HSE06-D3(BJ)": [11.0, 11.6, 12.0], "ωB97M-V": [12.0, 12.4, 12.8]}}}, "fastest_reaction_by_r²SCAN+rVV10_at_500_C": {"equation": "O–H* + GeCl₄ → O–GeCl₃* + HCl", "sort": "exchange of its Cl with the face's O–H", "lengths_at_its_top_Å": {"O–H, parting": 0.99, "Ge–Cl, parting": 2.64, "H–Cl, forming": 2.06, "Ge–O, forming": 1.89}, "reaction_energy_with_the_by_product_in_the_gas_eV": {"r²SCAN+rVV10": 0.16, "rev-vdW-DF2": 0.21, "optB88-vdW": 0.1, "HSE06-D3(BJ)": 0.11, "ωB97M-V": 0.09, "spread": "0.12 eV (75%)"}, "desorption_barrier_of_the_by_product_eV": {"r²SCAN+rVV10": 0.38, "rev-vdW-DF2": 0.32, "optB88-vdW": 0.38, "HSE06-D3(BJ)": 0.36, "ωB97M-V": 0.32, "spread": "0.06 eV (16%)"}, "vibrations": "calculated", "log10_prefactor_per_second_at_500_C": 11.5}}}, "comparison": {"about": "These are calculated steps on ideal slabs, and no forecast of whether or where a film grows, even where the methods agree. A rule that we built on such steps called 22 of 50 published cases of selective deposition rightly (44%), where always saying “no selectivity” gets 25. What follows comes from the same states as the rates above. The precursor's uptake is how often an empty site gains it for at least a second. Where the bound molecule stays that long, every collision is assumed to count, less any that a calculated saddle before that state turns back. Otherwise it's the collisions times the chance of its likeliest reaction that leaves its central atom there. It has a range where a product can fall back or carry that atom off, or where the whole molecule, if it ignored its neighbours, would fill most sites but leaves within a second, as the further step that uses that state up takes a second or no time. Where r²SCAN+rVV10 has a by-product leave within that second, its calculated exit is the further step, and gives no range.", "log10_of_the_precursor's_uptake_on_Cl-terminated SiGe_over_that_on_SiO₂": {"r²SCAN+rVV10": ["-15.5 to -13.9", "-15.2 to -12.2"], "rev-vdW-DF2": ["-14.8 to -13.2", "-14.4 to -11.4", "-14.2 to -10.0"], "optB88-vdW": ["-14.2 to -12.8", "-14.0 to -11.0", "-13.8 to -9.7"], "HSE06-D3(BJ)": [-15.6, "-14.5 to -13.3", "-14.3 to -11.7"]}, "at_500_C": "By r²SCAN+rVV10, on Cl-terminated SiGe the precursor is taken up by reacting (GeCl₄ → GeCl₃* + Cl*, opening one of the face's Si–Ge bonds), at under 10^-10 s⁻¹. On Cl-terminated SiGe that reaction may have an easier way than the one that is given, so the rate may be too low. On SiO₂ the precursor is taken up by reacting (O–H* + GeCl₄ → O–GeCl₃* + HCl), at about 10^-3 s⁻¹. On SiO₂ part of that reaction's way has no calculated top, so the rate may be too high. Its calculated uptake is at least tenfold faster on SiO₂ by all 4 methods."}, "run_times": {"about": "Measured hours of all the calculations that this pair draws on, most of which other records share. A card is a GPU.", "programs": ["dft", "dft", "PET-MAD-S 1.6.0", "simple-dftd3 1.7"], "r²SCAN+rVV10": {"core_hours": 368.03}, "rev-vdW-DF2": {"core_hours": 6.92}, "optB88-vdW": {"core_hours": 7.4}, "HSE06-D3(BJ)": {"core_hours": 55.39}, "ωB97M-V": {"core_hours": 43.98, "card_hours": 0.01}, "searches, and other runs": {"core_hours": 58.04, "card_hours": 0.07}}}